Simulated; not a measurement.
{"material": "amorphous Si₇₅Mg₂₅ oxide", "family": "silicate glasses and oxynitrides", "design": {"base": "Si", "second": "Mg", "second_percent": 25, "third": null, "third_percent": 0, "fourth": null, "fourth_percent": 0, "nitrogen": 0}, "nominal_atomic_percent": {"Mg": 9.09, "O": 63.64, "Si": 27.27}, "method": "One cell of this glass, which learned potentials quenched from the melt and DFT then relaxed. One cell's values scatter about the glass's. Springs kept the hot anions from pairing. So fast a quench leaves more disorder than a real glass has, and the composition may really crystallise or unmix. VASP then calculated the cells in r²SCAN+rVV10 at one k-point, without spin. A cell counts as relaxed if no force is over 0.15 eV/Å. A learned potential proposes how the ions follow a strain or a field, and directions in which it slides are pinned. That can leave one cell's modulus a fifth too high. The moduli are Voigt's averages, an upper bound. Neighbours are counted within 1.32 times the cation's usual distance to its three nearest anions, and their means are over the cations. The mean bond length averages each kind of bond's median. The formation energy is from the elements' crystals and molecules, whose runs had their own cutoff and k-meshes, with no correction. The electrons' responses are plain r²SCAN's. The spectrum is of independent electrons on a finer mesh, with the empty bands raised by HSE06's shift. Tauc's line is fitted where α is 30,000 to 200,000 per cm, and no gap is given where it ends well below the cells' lowest transitions. The index is at 633 nm, from ε∞ in a finite field, with that spectrum's dispersion.", "check_against_measurements": {"summary": "Against measurements on dense films and bulk glasses of oxides and oxynitrides, this method's mean error, and its root-mean-square error in a change, were: density 1% low and 5% (45 cases); Young's modulus 18% low and 21% (29 cases); index 1% high and 3% (34 cases); dielectric constant κ 3% low and 37% (76 cases); Tauc gap 13% low and 23% (31 cases, and 1 with no value). Over amorphous materials of all sorts, they were 1% high and 2% for 50 bond lengths, and 1% high and 13% for 53 coordination numbers. No formation energy or thermal conductivity was compared.", "properties": {"density": {"bar": "met", "least_change_taken_as_resolved": "12%"}, "Young's modulus": {"bar": "missed, with an error in a change of 21% (23% among films), against a bar of 11% and 64% for predicting no change", "least_change_taken_as_resolved": "26%"}, "refractive index": {"bar": "missed, with an error in a change of 4.1% among films, against a bar of 3.5% and 19% for predicting no change", "least_change_taken_as_resolved": "7%"}, "dielectric constant κ": {"bar": "missed, with an error in a change of 37% (45% among films), against a bar of 15% and 90% for predicting no change", "least_change_taken_as_resolved": "57%"}, "Tauc gap": {"bar": "missed, with an error in a change of 23%, against a bar of 9% and 39% for predicting no change", "least_change_taken_as_resolved": "26%"}, "mean bond length": {"bar": "missed, with an error in a change of 2.7% among films, against a bar of 2% and 22% for predicting no change", "least_change_taken_as_resolved": "4%"}, "mean coordination number": {"bar": "missed, with an error in a change of 13% (15% among films), against a bar of 10% and 69% for predicting no change", "least_change_taken_as_resolved": "17%"}}}, "atoms_in_the_cell": {"Mg": 9, "O": 63, "Si": 27}, "density_g_per_cm3": 2.484, "youngs_modulus_gpa": 71.045, "mean_coordination": 4.083, "mean_bond_length_angstrom": 1.731, "formation_energy_ev_per_atom": -2.938, "static_dielectric_constant": 5.267, "refractive_index": 1.529, "tauc_gap_ev": 6.154, "bulk_modulus_gpa": 47.238, "shear_modulus_gpa": 28.433, "electronic_dielectric_constant": 2.31, "hse06_gap_between_levels_at_gamma_ev": 5.628, "failures": [], "structure_from_the_learned_potential": {"cubic_cell_side_angstrom": 11.035, "positions_angstrom": {"Mg": [[1.28, 5.89, 5.915], [9.804, 3.432, 6.997], [7.559, 2.654, 2.904], [0.321, 0.643, 5.324], [4.253, 9.448, 2.484], [8.084, 0.582, 0.786], [7.468, 4.786, 5.037], [0.814, 3.725, 9.989], [2.219, 9.527, 4.477]], "O": [[8.309, 8.654, 9.081], [9.43, 9.906, 0.199], [4.22, 6.528, 8.632], [10.003, 3.532, 10.421], [4.175, 9.732, 4.378], [1.927, 5.474, 3.022], [9.101, 1.501, 7.898], [4.631, 8.756, 0.71], [0.511, 3.455, 8.022], [8.769, 3.789, 3.92], [2.761, 2.357, 6.793], [8.605, 9.249, 4.521], [7.892, 4.151, 6.958], [5.978, 6.702, 1.788], [7.445, 3.877, 9.601], [2.91, 4.635, 9.284], [5.72, 9.065, 8.842], [4.276, 5.58, 4.116], [7.813, 6.624, 4.814], [7.84, 0.372, 2.794], [10.844, 5.683, 1.495], [0.622, 0.954, 7.333], [2.728, 0.064, 0.075], [9.627, 7.276, 10.875], [8.002, 2.553, 0.969], [10.767, 4.744, 5.484], [3.902, 6.108, 0.284], [8.613, 7.129, 2.228], [6.548, 2.097, 7.955], [4.509, 10.101, 6.857], [2.186, 7.351, 4.78], [3.012, 9.218, 8.833], [9.864, 7.76, 6.199], [3.874, 2.404, 10.985], [6.531, 10.645, 4.977], [7.304, 8.278, 6.721], [7.622, 0.626, 10.001], [7.344, 8.518, 0.474], [6.109, 3.669, 3.936], [4.346, 0.389, 9.125], [10.078, 10.042, 7.588], [0.706, 9.274, 10.145], [5.329, 4.333, 7.791], [3.4, 3.177, 4.426], [1.755, 3.921, 0.894], [10.692, 0.562, 9.725], [2.375, 10.078, 2.522], [2.084, 1.904, 9.301], [3.581, 7.479, 2.542], [2.12, 0.77, 4.78], [0.893, 8.163, 7.689], [0.202, 3.538, 3.051], [7.323, 10.679, 7.601], [1.886, 7.032, 9.866], [2.902, 5.196, 6.663], [2.446, 1.702, 2.038], [0.534, 9.723, 5.482], [10.339, 2.252, 5.293], [8.349, 5.088, 0.691], [4.197, 3.791, 2.106], [6.633, 9.02, 2.884], [4.646, 1.183, 5.377], [0.412, 0.123, 1.149]], "Si": [[4.554, 7.263, 1.205], [4.983, 10.641, 5.408], [8.356, 7.911, 5.509], [3.002, 6.497, 3.698], [3.327, 1.16, 10.089], [7.147, 9.142, 8.055], [4.567, 4.033, 3.696], [8.483, 3.674, 10.895], [10.296, 3.614, 4.402], [2.003, 0.213, 1.537], [7.474, 10.155, 3.774], [4.411, 9.926, 8.447], [0.877, 4.667, 2.134], [7.157, 7.797, 1.925], [3.119, 2.968, 1.272], [3.185, 1.841, 5.289], [6.818, 3.697, 8.098], [10.331, 0.477, 8.167], [1.639, 8.445, 9.117], [10.913, 10.456, 10.838], [3.889, 5.08, 7.867], [8.67, 8.556, 10.623], [3.239, 6.146, 9.868], [10.869, 8.923, 6.679], [1.541, 2.256, 7.793], [9.378, 6.24, 1.086], [7.561, 0.972, 8.477]]}}, "structure_relaxed_by_dft": {"cubic_cell_side_angstrom": 10.989, "positions_angstrom": {"Mg": [[1.243, 5.872, 5.872], [9.757, 3.427, 6.962], [7.532, 2.625, 2.892], [0.31, 0.615, 5.297], [4.207, 9.399, 2.433], [8.045, 0.609, 0.768], [7.447, 4.757, 4.997], [0.822, 3.722, 9.94], [2.208, 9.47, 4.467]], "O": [[8.282, 8.625, 9.027], [9.358, 9.887, 0.219], [4.165, 6.525, 8.589], [9.967, 3.538, 10.371], [4.167, 9.678, 4.325], [1.934, 5.422, 3.051], [9.039, 1.514, 7.86], [4.586, 8.675, 0.674], [0.507, 3.442, 7.982], [8.739, 3.771, 3.875], [2.772, 2.327, 6.779], [8.597, 9.22, 4.498], [7.861, 4.151, 6.911], [5.964, 6.651, 1.82], [7.401, 3.889, 9.554], [2.879, 4.611, 9.234], [5.686, 8.995, 8.794], [4.292, 5.565, 4.128], [7.764, 6.6, 4.744], [7.809, 0.397, 2.777], [10.832, 5.661, 1.491], [0.62, 0.94, 7.311], [2.726, 0.064, 0.092], [9.631, 7.266, 10.816], [7.963, 2.563, 0.959], [10.715, 4.718, 5.441], [3.913, 6.02, 0.291], [8.628, 7.131, 2.224], [6.489, 2.113, 7.905], [4.459, 10.042, 6.812], [2.178, 7.329, 4.78], [2.971, 9.188, 8.797], [9.81, 7.706, 6.182], [3.921, 2.384, 10.942], [6.517, 10.594, 4.959], [7.259, 8.236, 6.67], [7.558, 0.619, 9.948], [7.302, 8.426, 0.452], [6.096, 3.624, 3.945], [4.35, 0.377, 9.085], [10.008, 10.005, 7.566], [0.69, 9.26, 10.141], [5.297, 4.354, 7.737], [3.375, 3.171, 4.409], [1.78, 3.902, 0.878], [10.621, 0.592, 9.7], [2.332, 10.016, 2.51], [2.084, 1.899, 9.279], [3.559, 7.426, 2.53], [2.108, 0.755, 4.755], [0.85, 8.104, 7.708], [0.218, 3.483, 3.022], [7.257, 10.641, 7.55], [1.875, 7.008, 9.894], [2.854, 5.174, 6.614], [2.483, 1.701, 2.045], [0.538, 9.662, 5.488], [10.294, 2.224, 5.271], [8.32, 5.104, 0.679], [4.214, 3.792, 2.103], [6.624, 8.995, 2.855], [4.638, 1.174, 5.334], [0.393, 0.178, 1.165]], "Si": [[4.544, 7.192, 1.207], [4.964, 10.581, 5.372], [8.317, 7.872, 5.467], [3.004, 6.465, 3.71], [3.335, 1.151, 10.051], [7.11, 9.1, 8.008], [4.561, 4.017, 3.7], [8.443, 3.685, 10.841], [10.259, 3.578, 4.366], [1.989, 0.226, 1.548], [7.458, 10.121, 3.752], [4.382, 9.865, 8.406], [0.9, 4.63, 2.13], [7.147, 7.747, 1.928], [3.147, 2.964, 1.262], [3.173, 1.828, 5.265], [6.777, 3.709, 8.048], [10.267, 0.491, 8.14], [1.612, 8.409, 9.123], [10.844, 10.444, 10.817], [3.847, 5.077, 7.815], [8.635, 8.522, 10.571], [3.221, 6.112, 9.845], [10.806, 8.873, 6.681], [1.54, 2.242, 7.766], [9.376, 6.232, 1.076], [7.498, 0.983, 8.425]]}}, "run_times": ["melt and quench on the learned potential PET-MAD-S 1.6 (with VASP's single points, to correct its pressure), 6 runs (99 atoms): 4,742 to 6,490 s each on 4 vCPUs (AMD EPYC, Intel Xeon).", "r²SCAN+rVV10 relaxation in VASP, 6 runs (99 atoms): 214 to 623 s each on 16 vCPUs (AMD EPYC, Intel Xeon).", "r²SCAN response to a field in VASP, 4 runs (99 atoms): 677 to 1,284 s each on 16 vCPUs (AMD EPYC, Intel Xeon).", "r²SCAN response to a field in VASP (again, by damped steps, as the Born charges had missed their sum rule), 3 runs (99 atoms): 911 to 2,618 s each on 16 vCPUs (AMD EPYC, Intel Xeon).", "r²SCAN+rVV10 force constants in VASP, 4 runs (99 atoms): 373 to 854 s each on 16 vCPUs (AMD EPYC, Intel Xeon).", "r²SCAN+rVV10 elastic constants in VASP, 6 runs (99 atoms): 732 to 1,720 s each on 16 vCPUs (AMD EPYC, Intel Xeon).", "HSE06 levels in VASP, 4 runs (99 atoms): 128 to 178 s each on 16 vCPUs (AMD EPYC).", "r²SCAN optical spectrum in VASP, 4 runs (99 atoms): 324 to 701 s each on 16 vCPUs (AMD EPYC, Intel Xeon)."]}